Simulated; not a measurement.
{"formula": "C14H24Ag2F4O4S4", "space_group": "P-1", "property": "band gap", "method": {"name": "HSE06, without phonons or spin–orbit coupling, but for the values that name the coupling", "program": "dft"}, "notes": ["Coordinates of k are in the reciprocal axes of the conventional cell."], "structure": {"cell": {"a": 7.442, "b": 8.129, "c": 9.93, "alpha": 112.13, "beta": 107.23, "gamma": 94.25}, "sites": [["Ag", "2i", 0.0719, 0.1918, 0.0263], ["H", "2i", 0.0418, 0.5222, 0.3462], ["H", "2i", 0.0369, 0.3195, 0.3782], ["H", "2i", 0.1404, 0.6375, 0.1857], ["H", "2i", 0.2103, 0.5216, 0.5174], ["H", "2i", 0.2736, 0.5335, 0.0685], ["H", "2i", 0.3187, 0.7692, 0.8075], ["H", "2i", 0.2863, 0.5892, 0.8662], ["H", "2i", 0.3717, 0.9284, 0.3123], ["H", "2i", 0.4308, 0.6792, 0.424], ["H", "2i", 0.4554, 0.4374, 0.7046], ["H", "2i", 0.5146, 0.7454, 0.9488], ["H", "2i", 0.464, 0.1729, 0.7728], ["C", "2i", 0.1048, 0.0271, 0.5566], ["C", "2i", 0.1215, 0.1232, 0.7292], ["C", "2i", 0.1281, 0.4415, 0.3943], ["C", "2i", 0.2862, 0.6346, 0.1831], ["C", "2i", 0.3583, 0.7286, 0.9034], ["C", "2i", 0.3837, 0.8213, 0.2101], ["C", "2i", 0.4045, 0.5787, 0.3062], ["O", "2i", 0.0977, 0.0163, 0.7896], ["O", "2i", 0.1507, 0.2914, 0.7874], ["S", "2i", 0.2878, 0.8875, 0.0527], ["S", "2i", 0.2933, 0.3646, 0.2941], ["F", "2i", 0.1772, 0.8729, 0.5305], ["F", "2i", 0.2082, 0.1357, 0.5179]], "relaxed_in": "r²SCAN+rVV10", "starting_structure": "a measured one from the Crystallography Open Database"}, "values": {"band_gap_eV": 4.84, "gap_type": "indirect", "valence_top_at": "zone-boundary point k = (0, 0.5, −0.5)", "conduction_bottom_at": "zone-boundary point k = (0.5, 0, −0.5)", "least_direct_gap_eV": 4.94, "least_direct_gap_at": "zone-boundary point k = (0, 0.5, −0.5)", "band_gap_with_spin_orbit_eV": 4.84}, "ground_state": {"method": "r²SCAN+rVV10", "program": "dft", "energy_above_hull_meV_per_atom": 183, "band_gap_eV": 3.77, "magnetic_order": "none"}, "notes_on_the_results": {"notes": ["Spin–orbit coupling doesn't change the gap in r²SCAN on this structure, and so is taken not to change HSE06's.", "The remaining notes are on the crystal's structure and ground state.", "Its volume ends 6% smaller than in the measured structure from which it began. The calculation leaves out thermal and zero-point expansion."], "on_the_method": {"known_error": "In our tests on crystals other than halides to which it gave 4 to 6 eV, HSE06 missed 14 measured band gaps by 0.4 eV on average, nearly always too narrow, and 28 edges of absorption by as much, either way."}}, "run_times": {"this_property": ["HSE06 single point with band energies (52 atoms, 12 k-points, bands at 6 k-points): 65 s on 16 vCPUs (AMD EPYC).", "r²SCAN single point, 2 runs (52 atoms): 10 s (3×3×3 k-mesh) and 32 s (96 k-points) on 16 vCPUs (AMD EPYC).", "r²SCAN single point with band energies, 2 runs (52 atoms, 3×3×3 k-mesh): 17 s (bands at 44 k-points) and 30 s (bands at 93 k-points) on 16 vCPUs (AMD EPYC).", "r²SCAN+SOC single point with band energies (52 atoms, 3×3×3 k-mesh, with a search for the band edges over many further k-points): 37 s on 16 vCPUs (AMD EPYC).", "Together these used 51 vCPU-minutes.", "Of these, the runs added for a study of the band edges with spin–orbit coupling (methods run: r²SCAN, r²SCAN+SOC) used 34 vCPU-minutes.", "A calculation may also rest on runs that weren't added for it."]}}